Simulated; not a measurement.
{"material": "amorphous SiO₂/largely crystalline HfO₂ with an oxide layer of 75% Li and 25% Al", "family": "dipole layers between amorphous silica and largely crystalline hafnia", "design": {"dopant": "Al", "codopant": "Li", "share": 75}, "added_cations_1e14_per_cm2": {"Al": 1.81, "Li": 5.44}, "method": "Learned potentials made this structure. NEP89 quenched the two films, and PET-MAD relaxed them, and then, with every mass set to 25 u, melted the middle of the stack at 5000 K, held it at 3200 K for 4.5 ps, cooled it to 1400 K in 9 ps and then to 100 K, and relaxed it. r²SCAN at 500 eV (PAW, Γ point, dipole correction) then relaxed it for up to 12 steps, towards 0.12 eV/Å. Atoms tagged 0 stayed where the potentials put them, and those tagged 2 moved as one body. The undoped stacks' and crystalline oxides' values were calculated beforehand in the DFT code, with the same PAW files. A threshold shift is the vacuum step of a blank, which is the same stack with a layer of HfO₂, less this stack's.", "check_against_measurements": "This method missed its check: for six elements, differences between mean shifts were 0.32 V off, where 0.25 was allowed and predicting no change gives 0.44. That supports a large change's direction, and not its size. The other quantities are unchecked. Measured with Al alone, in other stacks: +40 mV for each 10¹⁴/cm² (Suarez-Segovia et al., IEEE Electron Device Letters), and +0.12 V for 0.56 nm of its oxide (Zheng et al., IEEE Transactions on Electron Devices, 2022). No measured shift was compared for Li.", "limits": "There is no silicon channel, gate metal or fixed charge, and the layer was put at the interface by hand. The potentials have no explicit long-range electrostatics. PET-MAD's energies favour large dipoles more than r²SCAN's do, so it probably exaggerates differences between layers. The slab's free faces can set its gap. The melt's height is fixed by an assumed volume for each oxide, which the added thickness mostly repeats.", "note": "This is one small glass. Its step scatters from glass to glass by 0.6 to 1.2 V, depending on the layer, so only the mean of many is a prediction. A state's shares are as the DFT code divides it among the atoms, and another division would give other shares.", "zero_of_the_shifts": "The blank only adds HfO₂ to HfO₂, which should shift nothing, yet its vacuum step lies 0.26 ± 0.05 V from that of the stack with no layer, for an unknown cause. So the zero of these shifts is unsure by about that much, and those from the blank were mostly more negative than the measured ones.", "threshold_shift_of_all_cells_V": {"mean": -0.633, "standard_error": 0.081, "cells": 126, "mean_from_the_stack_with_no_layer": -0.372}, "r2SCAN": {"vacuum_step_hafnia_less_silica_eV": 0.172, "slab_gap_eV": 4.032, "highest_filled_state_shares": {"Si": 0.0, "O": 0.95, "Hf": 0.05, "Li": 0.0, "Al": 0.0}, "lowest_empty_state_shares": {"Si": 0.32, "O": 0.63, "Hf": 0.0, "Li": 0.05, "Al": 0.0}, "threshold_shift_V": -1.955, "largest_force_left_eV_per_angstrom": 0.111, "dopants": {"Al": {"effective_coordination_number": 3.93, "oxygen_bond_angstrom": 1.783, "share_of_its_oxygens_on_Si": 0.25, "share_of_its_oxygens_on_Hf": 0.75}, "Li": {"effective_coordination_number": 3.29, "oxygen_bond_angstrom": 2.02, "share_of_its_oxygens_on_Si": 0.65, "share_of_its_oxygens_on_Hf": 0.6}}, "Si_O_Si_bridges": 40, "oxygens_on_one_Si": 17, "O_O_bonds": 0}, "structure_from_the_learned_potentials": {"cell_angstrom": [10.5, 10.5, 28.0], "elements": "Si Si Si O O Si O Si O O O O O Si O Si O Si O O O Si O O Si O O O O O Si Si Si O Si Si O Si O O O O Si O Si O O O O O Si Si O O O Si Si O O O Si O O Si O O O O O O O O O O Hf O Hf Hf Hf O O Hf O O O O O O Hf Hf O Hf Hf O O Hf Hf O O Hf Hf Hf O O O Hf O Hf O Hf Hf O O O O O Hf O O Hf O O O O O O O O O O Hf O O O O O Hf O O Hf O O O Hf Li Li Al O Li O Al Li O O Li O O Li", "tags": "01111111100001010101110111110010001100111110011111000000000100001001011121112222112112211221212212122121211122121112112211112121121122212122222111111111111111", "positions_angstrom": [[6.223, 4.49, 6.724], [5.743, 4.443, 9.717], [8.018, 2.732, 10.944], [4.312, 4.855, 15.092], [9.496, 6.622, 13.092], [2.528, 4.208, 10.332], [1.232, 4.71, 9.379], [1.165, 4.848, 17.708], [2.183, 4.931, 11.689], [4.187, 0.811, 6.073], [7.568, 8.087, 6.175], [6.368, 3.982, 8.252], [7.666, 4.291, 5.976], [5.448, 9.62, 14.064], [9.73, 7.758, 7.656], [5.491, 4.401, 14.003], [4.166, 2.169, 8.268], [8.311, 9.991, 13.958], [9.373, 4.705, 7.91], [9.171, 0.835, 14.011], [3.117, 1.658, 12.856], [2.798, 1.303, 11.371], [4.89, 8.663, 6.528], [4.081, 4.45, 9.799], [9.247, 7.778, 11.984], [8.188, 7.283, 10.813], [6.6, 9.293, 10.627], [8.657, 9.079, 12.689], [3.679, 10.112, 8.367], [10.27, 10.38, 7.384], [7.298, 10.366, 9.67], [9.988, 9.17, 8.398], [6.169, 7.696, 6.984], [6.127, 0.39, 8.549], [6.52, 7.602, 10.287], [4.01, 8.158, 12.022], [9.416, 6.224, 5.627], [9.2, 7.764, 6.121], [9.32, 3.435, 10.059], [3.347, 7.239, 13.162], [4.592, 10.286, 15.262], [0.181, 8.291, 11.33], [1.405, 9.075, 10.622], [8.571, 9.499, 9.075], [10.389, 3.931, 8.923], [5.194, 7.405, 11.242], [7.946, 1.181, 10.404], [6.483, 3.303, 10.637], [2.833, 8.434, 10.907], [7.38, 1.385, 16.298], [9.216, 4.729, 6.28], [3.746, 9.859, 6.747], [6.428, 7.874, 8.608], [5.076, 3.48, 6.118], [2.205, 9.547, 6.206], [0.645, 10.102, 6.05], [0.906, 2.618, 6.381], [0.977, 9.071, 9.018], [0.717, 1.18, 5.579], [6.491, 5.84, 9.968], [3.995, 2.358, 6.647], [5.842, 6.102, 6.686], [2.51, 2.918, 6.255], [4.596, 0.791, 9.03], [4.225, 0.936, 10.587], [0.59, 2.769, 8.001], [10.373, 3.712, 5.704], [1.606, 0.2, 10.949], [10.183, 8.895, 5.355], [8.34, 9.208, 15.362], [6.755, 0.081, 13.721], [4.476, 9.538, 12.742], [9.817, 4.585, 20.822], [6.215, 9.279, 17.277], [8.278, 4.789, 17.022], [4.508, 5.855, 18.93], [1.068, 0.45, 21.115], [6.317, 8.359, 22.212], [2.813, 3.112, 22.215], [6.317, 9.833, 20.823], [3.918, 3.103, 17.629], [9.893, 1.787, 18.536], [6.316, 1.86, 20.63], [1.15, 3.245, 18.04], [8.205, 6.113, 18.829], [4.565, 1.816, 22.588], [1.067, 1.821, 22.588], [4.595, 4.404, 12.664], [4.694, 4.802, 17.156], [9.816, 3.114, 22.215], [2.818, 9.835, 20.829], [10.325, 6.633, 15.01], [6.314, 3.111, 22.214], [8.262, 3.035, 12.484], [1.067, 7.069, 22.588], [9.82, 8.363, 22.216], [4.289, 9.824, 17.283], [2.817, 1.863, 20.629], [10.422, 5.423, 16.84], [4.566, 0.449, 21.114], [4.564, 5.697, 21.108], [8.001, 10.21, 17.1], [6.32, 7.109, 20.626], [4.337, 0.585, 18.873], [8.062, 1.816, 22.586], [1.011, 9.54, 16.91], [4.488, 8.35, 18.796], [2.761, 1.812, 18.463], [8.068, 7.066, 22.581], [1.066, 5.702, 21.112], [6.388, 7.599, 18.499], [1.063, 4.263, 22.641], [8.431, 6.553, 15.792], [5.939, 2.862, 14.167], [6.006, 6.585, 16.784], [4.565, 4.257, 22.636], [7.847, 2.245, 14.552], [0.598, 8.166, 18.327], [9.823, 1.865, 20.631], [2.817, 8.361, 22.214], [0.553, 8.402, 15.382], [6.478, 3.999, 17.298], [2.815, 8.459, 16.991], [8.178, 0.781, 18.951], [8.065, 4.258, 22.637], [8.91, 3.42, 18.26], [9.819, 9.835, 20.828], [8.267, 8.565, 18.475], [1.103, 5.767, 19.071], [6.316, 4.582, 20.822], [2.803, 7.143, 18.529], [9.992, 0.388, 17.007], [4.568, 7.064, 22.581], [2.815, 7.112, 20.628], [9.827, 7.115, 20.629], [2.529, 0.543, 16.833], [8.065, 5.697, 21.11], [1.086, 0.664, 19.047], [2.814, 4.585, 20.826], [8.066, 0.447, 21.115], [4.569, 9.506, 22.639], [8.065, 9.507, 22.64], [1.069, 9.511, 22.645], [2.91, 5.393, 13.455], [3.334, 1.045, 14.634], [8.309, 5.9, 9.433], [6.802, 6.9, 15.192], [2.228, 2.569, 10.433], [8.409, 4.852, 13.38], [6.676, 5.481, 14.106], [9.547, 7.429, 18.876], [6.886, 2.446, 18.532], [2.574, 5.533, 17.168], [1.247, 5.409, 14.455], [1.167, 1.301, 9.274], [8.683, 3.855, 15.243], [5.991, 8.152, 14.364], [4.95, 2.455, 12.512]]}, "structure_after_r2SCAN": {"cell_angstrom": [10.5, 10.5, 28.0], "elements": "Si Si Si O O Si O Si O O O O O Si O Si O Si O O O Si O O Si O O O O O Si Si Si O Si Si O Si O O O O Si O Si O O O O O Si Si O O O Si Si O O O Si O O Si O O O O O O O O O O Hf O Hf Hf Hf O O Hf O O O O O O Hf Hf O Hf Hf O O Hf Hf O O Hf Hf Hf O O O Hf O Hf O Hf Hf O O O O O Hf O O Hf O O O O O O O O O O Hf O O O O O Hf O O Hf O O O Hf Li Li Al O Li O Al Li O O Li O O Li", "tags": "01111111100001010101110111110010001100111110011111000000000100001001011121112222112112211221212212122121211122121112112211112121121122212122222111111111111111", "positions_angstrom": [[6.223, 4.49, 6.724], [5.74, 4.431, 9.719], [8.017, 2.716, 10.918], [4.43, 4.904, 14.971], [9.545, 6.638, 13.041], [2.537, 4.21, 10.323], [1.232, 4.707, 9.374], [1.297, 4.847, 17.574], [2.212, 4.959, 11.667], [4.187, 0.811, 6.073], [7.568, 8.087, 6.175], [6.368, 3.982, 8.252], [7.666, 4.291, 5.976], [5.529, 9.624, 13.954], [9.73, 7.758, 7.656], [5.585, 4.43, 13.865], [4.166, 2.169, 8.268], [8.383, 10.023, 13.829], [9.373, 4.705, 7.91], [9.235, 0.87, 13.891], [3.143, 1.654, 12.868], [2.81, 1.307, 11.382], [4.89, 8.663, 6.528], [4.079, 4.449, 9.755], [9.294, 7.776, 11.924], [8.224, 7.27, 10.765], [6.608, 9.275, 10.62], [8.719, 9.12, 12.551], [3.679, 10.112, 8.367], [10.27, 10.38, 7.384], [7.294, 10.356, 9.669], [9.988, 9.17, 8.398], [6.169, 7.696, 6.984], [6.127, 0.39, 8.549], [6.545, 7.583, 10.276], [4.04, 8.161, 11.974], [9.416, 6.224, 5.627], [9.2, 7.764, 6.121], [9.319, 3.407, 10.03], [3.354, 7.271, 13.121], [4.706, 10.298, 15.164], [0.246, 8.25, 11.3], [1.444, 9.071, 10.601], [8.571, 9.499, 9.075], [10.389, 3.931, 8.923], [5.217, 7.377, 11.221], [7.955, 1.162, 10.402], [6.486, 3.273, 10.608], [2.885, 8.443, 10.839], [7.454, 1.365, 16.219], [9.216, 4.729, 6.28], [3.746, 9.859, 6.747], [6.428, 7.874, 8.608], [5.076, 3.48, 6.118], [2.205, 9.547, 6.206], [0.645, 10.102, 6.05], [0.906, 2.618, 6.381], [0.977, 9.071, 9.018], [0.717, 1.18, 5.579], [6.507, 5.821, 9.96], [3.995, 2.358, 6.647], [5.842, 6.102, 6.686], [2.51, 2.918, 6.255], [4.596, 0.791, 9.03], [4.23, 0.949, 10.585], [0.59, 2.769, 8.001], [10.373, 3.712, 5.704], [1.626, 0.195, 10.95], [10.183, 8.895, 5.355], [8.434, 9.208, 15.21], [6.822, 0.094, 13.591], [4.52, 9.548, 12.661], [9.966, 4.569, 20.686], [6.359, 9.247, 17.152], [8.373, 4.795, 16.93], [4.647, 5.839, 18.792], [1.217, 0.434, 20.979], [6.466, 8.342, 22.076], [2.962, 3.096, 22.079], [6.466, 9.816, 20.687], [4.029, 3.082, 17.425], [10.035, 1.772, 18.41], [6.465, 1.844, 20.494], [1.288, 3.241, 17.893], [8.351, 6.099, 18.705], [4.714, 1.799, 22.452], [1.216, 1.804, 22.452], [4.65, 4.399, 12.553], [4.822, 4.791, 17.032], [9.966, 3.098, 22.079], [2.967, 9.819, 20.693], [10.42, 6.664, 14.946], [6.463, 3.094, 22.078], [8.303, 3.054, 12.435], [1.216, 7.052, 22.452], [9.969, 8.346, 22.08], [4.443, 9.816, 17.174], [2.966, 1.846, 20.493], [10.534, 5.446, 16.744], [4.715, 0.432, 20.978], [4.713, 5.68, 20.972], [8.141, 10.19, 16.978], [6.469, 7.092, 20.49], [4.484, 0.593, 18.734], [8.212, 1.799, 22.45], [1.162, 9.555, 16.841], [4.634, 8.337, 18.676], [2.901, 1.814, 18.325], [8.217, 7.049, 22.445], [1.215, 5.685, 20.976], [6.528, 7.581, 18.376], [1.212, 4.246, 22.505], [8.53, 6.557, 15.688], [6.015, 2.895, 14.09], [6.136, 6.562, 16.656], [4.714, 4.24, 22.5], [7.914, 2.261, 14.493], [0.756, 8.151, 18.232], [9.972, 1.848, 20.495], [2.966, 8.344, 22.078], [0.664, 8.422, 15.317], [6.594, 3.975, 17.217], [2.955, 8.473, 16.887], [8.326, 0.758, 18.814], [8.214, 4.242, 22.501], [9.06, 3.394, 18.093], [9.968, 9.819, 20.692], [8.423, 8.541, 18.334], [1.253, 5.745, 18.942], [6.465, 4.566, 20.686], [2.942, 7.137, 18.403], [10.117, 0.377, 16.87], [4.717, 7.047, 22.445], [2.964, 7.096, 20.492], [9.976, 7.098, 20.493], [2.67, 0.561, 16.69], [8.214, 5.681, 20.974], [1.238, 0.625, 18.891], [2.962, 4.568, 20.69], [8.215, 0.43, 20.979], [4.718, 9.489, 22.503], [8.214, 9.491, 22.504], [1.218, 9.494, 22.509], [2.98, 5.411, 13.418], [3.315, 1.021, 14.691], [8.316, 5.843, 9.446], [6.91, 6.91, 15.062], [2.225, 2.576, 10.454], [8.536, 4.849, 13.32], [6.774, 5.505, 13.952], [9.701, 7.413, 18.751], [7.015, 2.364, 18.332], [2.701, 5.535, 17.03], [1.315, 5.41, 14.386], [1.074, 1.352, 9.39], [8.77, 3.87, 15.143], [6.066, 8.151, 14.24], [4.952, 2.405, 12.538]]}, "run_times": ["melt and quench of 2 cells with the learned potential PET-MAD, 64 runs (158 atoms): 1,994 to 8,509 s each on 4 vCPUs (AMD EPYC, Intel Xeon).", "r²SCAN relaxation, 126 runs (158 atoms): 89 to 1,089 s each on 16 vCPUs (AMD EPYC, Intel Xeon).", "HSE06 single point, 4 runs (158 atoms): 384 to 628 s each on 16 vCPUs (AMD EPYC, Intel Xeon)."]}